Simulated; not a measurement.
{"formula": "YTaO2(TeO3)2", "space_group": "Cmce", "property": "relaxed structure and formation energy", "method": {"name": "r²SCAN", "program": "our DFT code", "known_error": "On oxides and halides in our tests, it missed measured formation enthalpies by 0.07 eV per atom and volumes by 1% on average. Its competing phases and elements may have used any of our builds. Put on one zero, their energies agreed within 0.13 meV per atom in nine of ten, but about one magnetic run in fifty ended in another state."}, "notes": ["A learned potential took the relaxation's first steps, and DFT finished it. No distortion of lower symmetry was looked for, except any that an order of spins or orbitals brings, so the crystal may be unstable against one.", "The values with spin–orbit coupling rest on a further run, with no atom moved. All the others leave it out. In our tests on six compounds, our DFT code and VASP differed by 0.01 eV per atom on average in the coupling's effect on the formation energy.", "The hull is built from a list of measured and predicted phases of these elements, in the same method. Most of those were relaxed by a learned potential and then loosely by DFT, which in a few left the potential's cell as it was.", "In our tests the cohesive energies of 22 transition metals missed by 0.4 eV per atom on average, and a compound carries its elements' errors in proportion.", "A label such as Te1 counts that element's sites, in the structure's order.", "Our list of phases has no other structure of this formula, so none was compared.", "In a wide-gap oxide of Ti, V, Nb, Ta, Mo or W, the gap in r²SCAN is typically 0 to 15% below the measured edge of absorption, by our tests."], "structure": {"cell": {"a": 7.633, "b": 7.928, "c": 21.982}, "sites": [["Y", "8d", 0.2474, 0, 0], ["Ta", "8e", 0.25, 0.0085, 0.25], ["Te", "8f", 0, 0.1781, 0.131], ["Te", "8f", 0, 0.1912, 0.3935], ["O", "8e", 0.25, 0.275, 0.25], ["O", "8f", 0, 0.0185, 0.5645], ["O", "8f", 0, 0.0245, 0.2708], ["O", "8f", 0, 0.0706, 0.0558], ["O", "16g", 0.1852, 0.0375, 0.1607], ["O", "16g", 0.1898, 0.2433, 0.9431]], "relaxed_in": "r²SCAN", "before_relaxation": {"source": "a guess, made by putting other elements into another crystal's structure, and relaxing or resizing it with learned potentials", "space_group": "Cmce", "cell": {"a": 7.628, "b": 7.938, "c": 21.996}, "sites": [["Y", "8d", 0.2485, 0, 0], ["Ta", "8e", 0.25, 0.011, 0.25], ["Te", "8f", 0, 0.1782, 0.1305], ["Te", "8f", 0, 0.1896, 0.393], ["O", "8e", 0.25, 0.278, 0.25], ["O", "8f", 0, 0.0212, 0.5647], ["O", "8f", 0, 0.0295, 0.2704], ["O", "8f", 0, 0.0697, 0.0552], ["O", "16g", 0.1869, 0.0376, 0.1607], ["O", "16g", 0.1905, 0.2448, 0.9431]]}}, "values": {"formation_energy_eV_per_atom": -2.334, "energy_above_hull_meV_per_atom": 0, "cohesive_energy_eV_per_atom": 5.61, "band_gap_eV": 3.24, "gap_is_direct": false, "least_direct_gap_eV": 3.34, "density_g_per_cm3": 6.52, "volume_Å3_per_atom": 13.86, "magnetic_order": "none", "formation_energy_with_spin_orbit_eV_per_atom": -2.324, "band_gap_with_spin_orbit_eV": 3.18, "least_direct_gap_with_spin_orbit_eV": 3.29, "dimensions_of_bonding": 3, "is_polar": false, "nearest_neighbours_Å": {"Ta–O": 1.85, "Te–O": 1.86, "Y–O": 2.32}, "neighbours": {"Y": "8 O at 2.32 to 2.44 Å", "Ta": "6 O at 1.85 to 2.11 Å [TaO₆ octahedron, uneven bonds, angles 84 to 96°]", "Te1 and Te2": "3 O at 1.86 to 1.91 Å [TeO₃ trigonal pyramid]", "O1": "2 Ta at 1.85 and 2.11 Å (180° apart)", "O2, O4 and O6": "1 Te at 1.86 to 1.90 Å and 2 Y at 2.32 to 2.44 Å", "O3": "2 Ta at 1.97 Å (152° apart)", "O5": "1 Te at 1.91 Å and 1 Ta at 2.04 Å (Te–O–Ta 125°)"}, "shortest_distances_of_other_pairs_Å": {"Y–Y": 3.78, "Ta–Ta": 3.82}, "lowest_mixture_of_other_formulas": [{"formula": "Y2Te4O11", "space_group": "C2/c", "share_of_atoms": 0.472, "formation_energy_eV_per_atom": -1.995, "structure_is_from": "the Materials Project"}, {"formula": "Ta2O3(TeO3)2", "space_group": "P2_1/c", "share_of_atoms": 0.361, "formation_energy_eV_per_atom": -2.175, "structure_is_from": "the Materials Project"}, {"formula": "YTaO4", "space_group": "P2/c", "share_of_atoms": 0.167, "formation_energy_eV_per_atom": -3.563, "structure_is_from": "the Materials Project"}], "energy_above_that_mixture_meV_per_atom": -13}, "notes_on_the_results": {"notes": ["Through its 8 O, Y shares edges with 4 Y and 2 Te, and corners with 4 Te. Through its 6 O, Ta shares corners with 4 Ta (Ta–O–Ta 152 to 180°) and 2 Te. Through its 3 O, Te1 shares corners with 2 Y and 2 Ta. Through its 3 O, Te2 shares edges with 2 Y, and corners with 2 Y.", "The formation energy is relative to hcp Y (ferromagnetic in r²SCAN, unlike the real metal; the moments lower that metal by about 40 meV per Y atom), bcc Ta, trigonal Te and O₂ molecules.", "The relaxed crystal is itself among the listed phases, one built by analogy with a form of YNbTe₂O₈.", "No moments survive from a start with parallel spins.", "The band gap is indirect, from Γ to a point near k = (0.73, 0, 0). The least direct gap lies at Γ. Here k is in the reciprocal axes of the conventional cell."]}, "run_times": {"relaxation_and_ground_state": ["The learned potential PET-MAD, first guess at the structure, which DFT may not use (48 atoms): 14 s on 4 vCPUs (AMD EPYC).", "Our DFT code, r²SCAN single point, 2 runs (48 atoms): 16 s (16 k-points, spin-polarised) and 22 s (64 k-points) on 16 vCPUs (AMD EPYC).", "Our DFT code, r²SCAN single point (48 atoms, 15 k-points): 21 s on 4 vCPUs (AMD EPYC).", "Our DFT code, r²SCAN relaxation (48 atoms, 16 k-points, 7 steps): 16 s on 16 vCPUs (AMD EPYC).", "Our DFT code, r²SCAN single point with band energies, 3 runs (48 atoms, 16 k-points): from 9 s (bands at 8 k-points) to 27 s (bands at 49 k-points) on 16 vCPUs (AMD EPYC), summing to 55 s.", "Our DFT code, r²SCAN+SOC single point with band energies (48 atoms, 15 k-points, bands at 11 k-points): 36 s on 16 vCPUs (AMD EPYC).", "Together these used 41 vCPU-minutes."]}}